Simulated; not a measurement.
{"formula": "Ca2MgZn4Si3", "space_group": "P-4m2", "property": "optical response and colour of a metal", "method": {"name": "r²SCAN", "program": "dft", "known_error": "In our tests on 21 metals, its reflectance near 633 nm missed the measured one by 4 percentage points in the median, but by 19 to 28 in copper, TiN and AuAl₂, and in an earlier test by 38 in VN."}, "notes": ["The spectrum is that of independent particles, without local fields or spin–orbit coupling. The free electrons' damping isn't calculated, but taken as 0.1 eV. The transitions between bands are smeared by 0.1 eV, and their lifetimes, which would smooth peaks and dips, are left out.", "A reflectance is a flat surface's at normal incidence, and the colour is that of its mirror reflection in daylight. They and ε are means over polarisations. The film is free-standing and has that mean ε, and the sunlight is AM1.5G. The sphere is far smaller than the wavelength, and a value for a range is a mean over photon energy.", "The lowest plasmon is taken as the first energy at which ε₁ rises through zero with an ε₂ under 2, or under 5 if that zero is sharp. The strongest peak of energy loss can lie far higher. Over 8 eV ε₁ often grazes zero, so the plasmon can be many eV wide, and another zero could have counted. Its energy hasn't been tested against measurement."], "values": {"unscreened_plasma_energy_of_free_electrons_eV": 3.8, "least_unscreened_plasma_energy_over_polarisations_eV": 1.49, "polarisation_of_plasmon_and_onset": "across c", "lowest_plasmon_eV": 13.79, "interband_onset_eV": null, "reflectance_percent": {"450 nm": 53, "550 nm": 49, "633 nm": 49, "650 nm": 48}, "permittivity_at_633_nm": {"ε1": 12, "ε2": 20}, "interband_ε2": {"0.5 eV": 14, "0.75 eV": 9.2, "1 eV": 15, "1.25 eV": 17, "1.5 eV": 17, "2 eV": 21, "3 eV": 21, "5 eV": 6.6}, "colour_CIELAB": {"L*": 76, "a*": 0, "b*": -3, "C*": 3}, "sunlight_absorbed_by_an_opaque_piece_percent": 48, "daylight_through_a_10_nm_film_percent": 21, "width_of_hyperbolic_range_eV": 0.62, "absorption_of_a_small_sphere_in_water_um2_per_um3": {"400 to 700 nm": 9.7, "700 to 1350 nm": 6.3}, "mean_interband_ε2_from_800_to_2500_nm": 14}, "structure": {"cell": {"a": 4.119, "c": 10.863}, "sites": [["Ca", "2g", 0, 0.5, 0.2635], ["Mg", "1a", 0, 0, 0], ["Zn", "1c", 0.5, 0.5, 0.5], ["Zn", "1d", 0, 0, 0.5], ["Zn", "2g", 0, 0.5, 0.8545], ["Si", "1b", 0.5, 0.5, 0], ["Si", "2g", 0, 0.5, 0.6342]], "relaxed_in": "r²SCAN", "starting_structure": "a calculated one from the Alexandria database"}, "ground_state": {"method": "r²SCAN", "program": "dft", "energy_above_hull_meV_per_atom": 43, "magnetic_order": "none"}, "notes_on_the_results": {"notes": ["The free electrons' plasma energy is 3.80 eV (4.5 across c and 1.5 along c). The plasmon is given for light polarised across c, where the crystal conducts best. That polarisation's ε₁ first rises through zero at 1.08 eV, but with an ε₂ of 7.0 that is too damped to count as a plasmon. The lowest zero that is sharp, or has little loss, is the plasmon at 13.79 eV.", "Up to 8 eV, the mean ε₂ of the transitions between bands has local peaks of 24 at 2.6 eV and 24 at 3.3 eV. For light polarised across c, the ε₂ of the transitions between bands is already over 1 at 0.3 eV, the lowest energy that is looked at, so no onset is given. A clear window, in which it stays under 1 just above the plasmon, is looked for only where the plasmon lies under 5 eV.", "At 633 nm, by axis, ε is 14 + 15i across c and 9.1 + 30i along c. Depending on the polarisation, it reflects 45% across c and 57% along c, a contrast of 12 points.", "Between 0.5 and 5 eV, a small sphere of it in water absorbs with its most prominent peak at 1.02 eV, where its cross-section for each volume is 11 μm² per μm³ and ε is −3.0 + 6.8i for the polarisation that absorbs most. By 5 eV that cross-section has risen further, to 74. The sphere's plasmon needs ε₁ near −3.5 and a small ε₂.", "From 0.33 eV to 0.95 eV the crystal is hyperbolic: ε₁ is negative for one polarisation and positive for another, and in both larger in size than ε₂. The loss matters least at 0.64 eV, where ε is −40 + 18i across c and 37 + 12i along c. Its lower end is set by the positive ε₁, and just beyond it ε is 13 + 15i along c. Its upper end is set by the negative ε₁, and just beyond it ε is −6.6 + 6.8i across c."]}, "run_times": {"this_property": ["r²SCAN single point with independent-particle optics (10 atoms, 324 k-points, 162-point k-mesh for the optics, 110 bands, k·p interpolation between the k-points): 88 s on 4 vCPUs (AMD EPYC)."]}}